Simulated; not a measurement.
{"material": "amorphous Mg₁O₀.₇₃N₀.₁₈ on Si", "family": "amorphous insulators on silicon, germanium and other cubic channels", "design": {"channel": "Si", "host": "Mg", "guest": null, "share": 0.2, "nitrogen": 0.2}, "what": "one periodic stack of amorphous Mg₁O₀.₇₃N₀.₁₈ and Si(001), with two interfaces", "formula": "Mg80N18O69Si88", "method": "A stack is periodic, with two abrupt interfaces on Si(001), and has no native oxide, interlayer, hydrogen or fixed charge. The insulator has just enough extra anions to take the electrons of the faces' cut bonds. The insulator was melted and quenched between the faces by the learned potential PET-MAD, with every mass set to 25 u, under restraints that keep the channel whole, its back bonds free of anions, the anions apart and the film unpolarised. Then r²SCAN relaxed it for up to about eight steps at one k-point, with the channel's inner planes held, and lined up the two sides by the potentials at their atoms. The insulator's edges are medians over 6 cells of the glass alone, which PET-MAD quenched and r²SCAN relaxed. They are from PBE0 with 1/ε∞ of exact exchange, in one snapshot of PET-MAD's zero-point and 300 K vibrations. The channel's edges are HSE06's at r²SCAN's lattice, with the valence edge raised as spin–orbit coupling raises r²SCAN's. The code is our DFT code, but for the channel's lattice and spin–orbit shift and the glass's ε∞, which are VASP's.", "check_against_measurements": {"summary": "This method failed its check, against internal photoemission from one group on 12 channels and photoemission from seven groups on silicon. Between channels, a change in the insulator's conduction edge over the channel's valence edge was 0.68 eV off (root mean square), where 0.5 was allowed and predicting no change gives 0.70. A change of insulator was 0.69 eV off for electrons, against 0.64, and 0.87 for holes, against 0.92. Without silica, both were about twice as far off as predicting no change. Against internal photoemission, the conduction edges of insulators other than silica lay 0.5 eV too low on silicon, on average, and 0.5 eV too high on germanium. Barriers for holes were 0.7 eV too high on average, and Al₂O₃'s and HfO₂'s on silicon 0.9 to 2.3 eV too high. Nine of the alloy channels weren't compared, SiGe among them. The channel's gap, which the barrier for electrons subtracts, is unchecked, as are the density, the permittivity and the bonds.", "properties": {}}, "caveats": ["The potential feels no long-range field, and it sets where the ions near the interface end up, and so the interface's dipole. Melting eight pairs again in r²SCAN moved their mean barriers by up to 0.7 eV, and the standard errors leave that out.", "A stack has a gap if r²SCAN gives it over 0.3 eV at its one k-point. The others are averaged in, and the mean is unsound if they are the majority.", "By our own rule, a cell is partly crystallised if its cations' strongest Bragg peak is over half a perfect crystal's. Glassy ones have 0.15 to 0.4 of it, and some lie between.", "The hybrid's gaps of these glasses can miss those of real films by about 2 eV either way. Silica's is 9.9 eV against a measured 8.9 (Afanas'ev and Stesmans, 2000)."], "against_photoemission": "This very pair wasn't compared. In the check's MgO on Si, the insulator's conduction edge over the channel's valence edge is 0.80 eV below one group's measured value, and the barrier for holes is 0.31 eV above what follows from that group's gap of the insulator. Nitrogen moves the valence edge, and this design may miss by another amount.", "this_stack": {"electron_barrier_ev": 0.082, "hole_barrier_ev": 2.62, "r2scan_gap_at_one_k_point_ev": 1.074}, "mean_of_all_stacks": {"electron_barrier_ev": 0.658, "hole_barrier_ev": 2.044, "percent_with_a_gap": 90.0}, "partly_crystallised": false, "strongest_bragg_peak_of_the_cations": 0.33, "mean_atom_of_the_channel_faces": {"bonds_to_insulator_anions": 2.0, "bonds_to_insulator_cations": 0.188, "bonds_along_the_face": 0.0, "share_with_under_four_bonds": 0.062}, "largest_force_left_ev_angstrom": 0.07, "quench_ps": 14.1, "structure_from_learned_potential": {"lattice_angstrom": [[10.88, 0.0, 0.0], [0.0, 10.88, 0.0], [0.0, 0.0, 32.433]], "sites_fractional": [["Si", 0.0226, 0.0163, 0.4263], ["Si", 0.2326, 0.2228, 0.4233], ["Si", 0.0257, 0.523, 0.4198], ["Si", 0.237, 0.7413, 0.4194], ["Si", 0.5149, 0.0217, 0.4183], ["Si", 0.7361, 0.2287, 0.4185], ["Si", 0.5189, 0.5217, 0.4209], ["Si", 0.7333, 0.7279, 0.4203], ["Si", 0.1285, 0.3705, 0.3803], ["Si", 0.3734, 0.1286, 0.3773], ["Si", 0.1193, 0.8765, 0.3787], ["Si", 0.3756, 0.6255, 0.3778], ["Si", 0.6252, 0.3753, 0.3797], ["Si", 0.8841, 0.122, 0.38], ["Si", 0.6259, 0.8741, 0.3797], ["Si", 0.8782, 0.6252, 0.3776], ["Si", 0.001, 0.2517, 0.3367], ["Si", 0.2486, 0.9988, 0.3365], ["Si", 0.9991, 0.7519, 0.3355], ["Si", 0.251, 0.497, 0.3366], ["Si", 0.5007, 0.2525, 0.336], ["Si", 0.7531, 0.9997, 0.3373], ["Si", 0.5002, 0.7514, 0.3361], ["Si", 0.7512, 0.499, 0.3364], ["Si", 0.125, 0.125, 0.2935], ["Si", 0.375, 0.375, 0.2935], ["Si", 0.125, 0.625, 0.2935], ["Si", 0.375, 0.875, 0.2935], ["Si", 0.625, 0.125, 0.2935], ["Si", 0.875, 0.375, 0.2935], ["Si", 0.625, 0.625, 0.2935], ["Si", 0.875, 0.875, 0.2935], ["Si", 0.0, 0.0, 0.2516], ["Si", 0.25, 0.25, 0.2516], ["Si", 0.0, 0.5, 0.2516], ["Si", 0.25, 0.75, 0.2516], ["Si", 0.5, 0.0, 0.2516], ["Si", 0.75, 0.25, 0.2516], ["Si", 0.5, 0.5, 0.2516], ["Si", 0.75, 0.75, 0.2516], ["Si", 0.125, 0.375, 0.2097], ["Si", 0.375, 0.125, 0.2097], ["Si", 0.125, 0.875, 0.2097], ["Si", 0.375, 0.625, 0.2097], ["Si", 0.625, 0.375, 0.2097], ["Si", 0.875, 0.125, 0.2097], ["Si", 0.625, 0.875, 0.2097], ["Si", 0.875, 0.625, 0.2097], ["Si", 0.0, 0.25, 0.1677], ["Si", 0.25, 0.0, 0.1677], ["Si", 0.0, 0.75, 0.1677], ["Si", 0.25, 0.5, 0.1677], ["Si", 0.5, 0.25, 0.1677], ["Si", 0.75, 0.0, 0.1677], ["Si", 0.5, 0.75, 0.1677], ["Si", 0.75, 0.5, 0.1677], ["Si", 0.125, 0.125, 0.1258], ["Si", 0.375, 0.375, 0.1258], ["Si", 0.125, 0.625, 0.1258], ["Si", 0.375, 0.875, 0.1258], ["Si", 0.625, 0.125, 0.1258], ["Si", 0.875, 0.375, 0.1258], ["Si", 0.625, 0.625, 0.1258], ["Si", 0.875, 0.875, 0.1258], ["Si", 0.9895, 0.0065, 0.0798], ["Si", 0.2434, 0.2532, 0.0832], ["Si", 0.008, 0.4995, 0.0829], ["Si", 0.2458, 0.7501, 0.0812], ["Si", 0.502, 0.9972, 0.0868], ["Si", 0.757, 0.2468, 0.0826], ["Si", 0.5003, 0.5022, 0.0857], ["Si", 0.7494, 0.7536, 0.0816], ["Si", 0.1303, 0.3803, 0.036], ["Si", 0.3799, 0.1251, 0.048], ["Si", 0.1143, 0.8809, 0.0384], ["Si", 0.3826, 0.6208, 0.0412], ["Si", 0.6322, 0.3828, 0.0468], ["Si", 0.8731, 0.136, 0.031], ["Si", 0.6164, 0.8828, 0.0395], ["Si", 0.8884, 0.6318, 0.0424], ["Si", 0.9795, 0.3097, 0.9857], ["Si", 0.2731, 0.99, 0.005], ["Si", 0.0073, 0.7445, 0.992], ["Si", 0.311, 0.4587, 0.9976], ["Si", 0.5068, 0.2532, 0.0087], ["Si", 0.6931, 0.0371, 0.994], ["Si", 0.4707, 0.7737, 0.9969], ["Si", 0.766, 0.4989, 0.0047], ["O", 0.3005, 0.5507, 0.6134], ["O", 0.0421, 0.0638, 0.9009], ["Mg", 0.0459, 0.8102, 0.5729], ["Mg", 0.969, 0.2946, 0.5754], ["O", 0.967, 0.7065, 0.5297], ["Mg", 0.2056, 0.4609, 0.5667], ["O", 0.2375, 0.0388, 0.8246], ["Mg", 0.1338, 0.6962, 0.8672], ["O", 0.279, 0.0568, 0.9599], ["Mg", 0.108, 0.4942, 0.9325], ["Mg", 0.6491, 0.6298, 0.6432], ["O", 0.7674, 0.5146, 0.5315], ["O", 0.2842, 0.5197, 0.9505], ["Mg", 0.3343, 0.1056, 0.6755], ["N", 0.1473, 0.1016, 0.4409], ["Mg", 0.225, 0.7234, 0.7348], ["O", 0.4685, 0.7783, 0.8378], ["N", 0.9409, 0.9688, 0.5699], ["O", 0.0309, 0.476, 0.5826], ["O", 0.4666, 0.9981, 0.466], ["O", 0.5501, 0.2452, 0.5205], ["Mg", 0.2248, 0.5004, 0.7977], ["O", 0.7073, 0.9807, 0.6243], ["O", 0.5667, 0.5582, 0.7916], ["Mg", 0.0642, 0.1864, 0.6944], ["O", 0.4592, 0.9794, 0.6806], ["N", 0.4812, 0.7482, 0.9456], ["N", 0.4924, 0.0185, 0.8795], ["Mg", 0.3883, 0.6503, 0.4886], ["Mg", 0.6439, 0.1244, 0.4904], ["Mg", 0.9861, 0.4733, 0.8331], ["O", 0.2112, 0.0383, 0.5244], ["O", 0.9573, 0.9713, 0.4699], ["O", 0.8289, 0.5657, 0.7322], ["O", 0.2637, 0.5755, 0.525], ["Mg", 0.8892, 0.2182, 0.7809], ["Mg", 0.1967, 0.3439, 0.8651], ["N", 0.5273, 0.5049, 0.6753], ["O", 0.005, 0.0662, 0.7776], ["O", 0.3168, 0.246, 0.9], ["Mg", 0.6797, 0.1249, 0.8572], ["Mg", 0.3977, 0.6294, 0.6607], ["O", 0.221, 0.7909, 0.5862], ["Mg", 0.1696, 0.1637, 0.9319], ["O", 0.7533, 0.7574, 0.6748], ["O", 0.0102, 0.2855, 0.8331], ["Mg", 0.1722, 0.9714, 0.766], ["O", 0.7265, 0.7217, 0.589], ["Mg", 0.1125, 0.6279, 0.4956], ["Mg", 0.9333, 0.3255, 0.4828], ["N", 0.4151, 0.3496, 0.9811], ["N", 0.0527, 0.2487, 0.6314], ["O", 0.4955, 0.7232, 0.534], ["O", 0.8289, 0.8393, 0.7733], ["Mg", 0.4367, 0.1103, 0.9328], ["Mg", 0.8343, 0.8451, 0.6209], ["O", 0.258, 0.7498, 0.6758], ["O", 0.8291, 0.5088, 0.6361], ["Mg", 0.9511, 0.2249, 0.8892], ["Mg", 0.2339, 0.2245, 0.6141], ["Mg", 0.6736, 0.9624, 0.769], ["Mg", 0.27, 0.713, 0.9499], ["Mg", 0.6277, 0.6102, 0.5534], ["Mg", 0.7759, 0.0653, 0.5722], ["O", 0.6276, 0.6233, 0.43], ["O", 0.6902, 0.9778, 0.5237], ["Mg", 0.3467, 0.6785, 0.5699], ["O", 0.318, 0.8532, 0.7676], ["O", 0.7917, 0.9808, 0.8726], ["O", 0.073, 0.8373, 0.7345], ["Mg", 0.1535, 0.6524, 0.6363], ["Mg", 0.4515, 0.7165, 0.7805], ["N", 0.8446, 0.3883, 0.9787], ["Mg", 0.7311, 0.2674, 0.9506], ["Mg", 0.5832, 0.6437, 0.8497], ["O", 0.232, 0.1255, 0.729], ["Mg", 0.4695, 0.4144, 0.8262], ["Mg", 0.645, 0.9109, 0.8965], ["O", 0.0993, 0.6566, 0.9655], ["O", 0.6993, 0.5974, 0.9731], ["O", 0.7744, 0.2557, 0.4672], ["Mg", 0.4019, 0.4024, 0.9204], ["Mg", 0.588, 0.8642, 0.5918], ["Mg", 0.1035, 0.8837, 0.6722], ["Mg", 0.7451, 0.7657, 0.9577], ["N", 0.0532, 0.3061, 0.9389], ["O", 0.7537, 0.3364, 0.7699], ["O", 0.2926, 0.2805, 0.4656], ["Mg", 0.3551, 0.875, 0.6445], ["O", 0.7866, 0.2544, 0.576], ["Mg", 0.4031, 0.1752, 0.85], ["Mg", 0.8811, 0.5849, 0.5763], ["Mg", 0.5808, 0.6028, 0.9293], ["N", 0.2947, 0.3196, 0.8109], ["O", 0.7271, 0.953, 0.9524], ["Mg", 0.4104, 0.3584, 0.5032], ["Mg", 0.1374, 0.9431, 0.8678], ["O", 0.574, 0.8173, 0.7451], ["Mg", 0.4779, 0.4917, 0.7372], ["Mg", 0.989, 0.7449, 0.7831], ["Mg", 0.412, 0.8388, 0.8938], ["O", 0.1323, 0.6312, 0.4309], ["Mg", 0.721, 0.3708, 0.6206], ["O", 0.0253, 0.233, 0.5223], ["O", 0.9195, 0.8114, 0.9573], ["Mg", 0.7821, 0.103, 0.6677], ["Mg", 0.5327, 0.3123, 0.6826], ["Mg", 0.1364, 0.1834, 0.8038], ["N", 0.5932, 0.1554, 0.9752], ["N", 0.5336, 0.4881, 0.8835], ["O", 0.9973, 0.761, 0.633], ["Mg", 0.8558, 0.607, 0.4909], ["Mg", 0.4041, 0.946, 0.8197], ["O", 0.6284, 0.1216, 0.4294], ["Mg", 0.4414, 0.9408, 0.7367], ["Mg", 0.6892, 0.391, 0.8662], ["Mg", 0.7316, 0.7296, 0.7346], ["N", 0.0021, 0.8103, 0.844], ["Mg", 0.7931, 0.3733, 0.712], ["O", 0.4965, 0.3091, 0.7414], ["O", 0.9672, 0.3122, 0.7259], ["O", 0.7838, 0.7575, 0.4666], ["O", 0.3389, 0.8551, 0.9958], ["N", 0.9812, 0.4923, 0.468], ["Mg", 0.2732, 0.9742, 0.4715], ["N", 0.2871, 0.7903, 0.4651], ["Mg", 0.0297, 0.0509, 0.52], ["O", 0.4949, 0.7591, 0.6308], ["Mg", 0.4272, 0.4124, 0.6127], ["O", 0.7358, 0.0082, 0.7149], ["Mg", 0.5189, 0.8986, 0.5139], ["O", 0.5696, 0.2662, 0.8356], ["O", 0.3319, 0.5904, 0.7579], ["Mg", 0.4485, 0.1645, 0.5629], ["O", 0.4548, 0.9788, 0.5666], ["Mg", 0.2044, 0.2184, 0.5151], ["Mg", 0.2706, 0.9608, 0.5735], ["N", 0.1348, 0.5155, 0.869], ["O", 0.7716, 0.2524, 0.8928], ["Mg", 0.7416, 0.5058, 0.784], ["O", 0.8106, 0.5347, 0.8398], ["O", 0.6979, 0.7304, 0.8948], ["O", 0.4884, 0.0647, 0.7784], ["N", 0.2214, 0.0195, 0.6331], ["Mg", 0.8477, 0.8733, 0.5093], ["Mg", 0.618, 0.2173, 0.7781], ["O", 0.4666, 0.4954, 0.4675], ["O", 0.7092, 0.2699, 0.6705], ["Mg", 0.0361, 0.0634, 0.6191], ["O", 0.9679, 0.0264, 0.6767], ["Mg", 0.8505, 0.7073, 0.8634], ["Mg", 0.8859, 0.9625, 0.821], ["Mg", 0.0074, 0.4251, 0.6417], ["Mg", 0.6274, 0.9028, 0.679], ["Mg", 0.9122, 0.9599, 0.7316], ["Mg", 0.3623, 0.2121, 0.7621], ["O", 0.7532, 0.0972, 0.8004], ["O", 0.0614, 0.5692, 0.7822], ["O", 0.2367, 0.8104, 0.8976], ["O", 0.0596, 0.5531, 0.6798], ["Mg", 0.6802, 0.3572, 0.5391], ["O", 0.3969, 0.2536, 0.6456], ["Mg", 0.9034, 0.9571, 0.9197], ["N", 0.3118, 0.302, 0.5607], ["Mg", 0.0074, 0.4886, 0.7327], ["Mg", 0.8988, 0.6419, 0.6725], ["O", 0.5862, 0.451, 0.5847]]}, "structure_after_r2scan": {"lattice_angstrom": [[10.88, 0.0, 0.0], [0.0, 10.88, 0.0], [0.0, 0.0, 32.433]], "sites_fractional": [["Si", 0.02, 0.0165, 0.4258], ["Si", 0.2314, 0.2224, 0.4225], ["Si", 0.025, 0.5219, 0.4195], ["Si", 0.2357, 0.7402, 0.4193], ["Si", 0.5131, 0.0209, 0.4172], ["Si", 0.734, 0.2282, 0.4178], ["Si", 0.5182, 0.5212, 0.4204], ["Si", 0.7324, 0.7266, 0.4198], ["Si", 0.1276, 0.3707, 0.3801], ["Si", 0.3715, 0.1279, 0.3768], ["Si", 0.1184, 0.8763, 0.3791], ["Si", 0.3743, 0.6255, 0.3779], ["Si", 0.6237, 0.3751, 0.3796], ["Si", 0.8828, 0.1227, 0.3797], ["Si", 0.6252, 0.8734, 0.3795], ["Si", 0.8778, 0.6245, 0.3776], ["Si", 0.001, 0.2515, 0.3363], ["Si", 0.2471, 0.9979, 0.3361], ["Si", 0.999, 0.7515, 0.3353], ["Si", 0.2508, 0.4968, 0.3363], ["Si", 0.5, 0.2513, 0.3357], ["Si", 0.7521, 0.9995, 0.3369], ["Si", 0.4998, 0.7502, 0.3359], ["Si", 0.7507, 0.4989, 0.3362], ["Si", 0.125, 0.125, 0.2935], ["Si", 0.375, 0.375, 0.2935], ["Si", 0.125, 0.625, 0.2935], ["Si", 0.375, 0.875, 0.2935], ["Si", 0.625, 0.125, 0.2935], ["Si", 0.875, 0.375, 0.2935], ["Si", 0.625, 0.625, 0.2935], ["Si", 0.875, 0.875, 0.2935], ["Si", 0.0, 0.0, 0.2516], ["Si", 0.25, 0.25, 0.2516], ["Si", 0.0, 0.5, 0.2516], ["Si", 0.25, 0.75, 0.2516], ["Si", 0.5, 0.0, 0.2516], ["Si", 0.75, 0.25, 0.2516], ["Si", 0.5, 0.5, 0.2516], ["Si", 0.75, 0.75, 0.2516], ["Si", 0.125, 0.375, 0.2097], ["Si", 0.375, 0.125, 0.2097], ["Si", 0.125, 0.875, 0.2097], ["Si", 0.375, 0.625, 0.2097], ["Si", 0.625, 0.375, 0.2097], ["Si", 0.875, 0.125, 0.2097], ["Si", 0.625, 0.875, 0.2097], ["Si", 0.875, 0.625, 0.2097], ["Si", 0.0, 0.25, 0.1677], ["Si", 0.25, 0.0, 0.1677], ["Si", 0.0, 0.75, 0.1677], ["Si", 0.25, 0.5, 0.1677], ["Si", 0.5, 0.25, 0.1677], ["Si", 0.75, 0.0, 0.1677], ["Si", 0.5, 0.75, 0.1677], ["Si", 0.75, 0.5, 0.1677], ["Si", 0.125, 0.125, 0.1258], ["Si", 0.375, 0.375, 0.1258], ["Si", 0.125, 0.625, 0.1258], ["Si", 0.375, 0.875, 0.1258], ["Si", 0.625, 0.125, 0.1258], ["Si", 0.875, 0.375, 0.1258], ["Si", 0.625, 0.625, 0.1258], ["Si", 0.875, 0.875, 0.1258], ["Si", 0.9893, 0.005, 0.0797], ["Si", 0.2431, 0.2532, 0.0837], ["Si", 0.0082, 0.4993, 0.0828], ["Si", 0.2457, 0.749, 0.0814], ["Si", 0.5011, 0.9968, 0.0866], ["Si", 0.7569, 0.2468, 0.0825], ["Si", 0.5004, 0.5013, 0.0855], ["Si", 0.7503, 0.7531, 0.0819], ["Si", 0.1292, 0.3777, 0.0357], ["Si", 0.378, 0.1256, 0.0487], ["Si", 0.1139, 0.8782, 0.0386], ["Si", 0.38, 0.6188, 0.0409], ["Si", 0.6321, 0.3816, 0.0465], ["Si", 0.8703, 0.1324, 0.0301], ["Si", 0.616, 0.8791, 0.0396], ["Si", 0.8872, 0.6308, 0.0424], ["Si", 0.9779, 0.3041, 0.9861], ["Si", 0.2721, 0.9897, 0.0061], ["Si", 0.0063, 0.7425, 0.9921], ["Si", 0.3076, 0.4555, 0.9975], ["Si", 0.5055, 0.2503, 0.0092], ["Si", 0.6901, 0.0335, 0.9943], ["Si", 0.4691, 0.7704, 0.9972], ["Si", 0.7662, 0.497, 0.0046], ["O", 0.2958, 0.5395, 0.6134], ["O", 0.0364, 0.0597, 0.9004], ["Mg", 0.0421, 0.8053, 0.573], ["Mg", 0.9638, 0.2906, 0.5747], ["O", 0.9645, 0.7024, 0.5298], ["Mg", 0.2004, 0.4565, 0.5657], ["O", 0.2313, 0.0321, 0.8246], ["Mg", 0.1275, 0.6912, 0.8678], ["O", 0.2748, 0.0536, 0.9604], ["Mg", 0.1015, 0.4893, 0.9332], ["Mg", 0.6454, 0.6215, 0.643], ["O", 0.7653, 0.5098, 0.5314], ["O", 0.2788, 0.5126, 0.95], ["Mg", 0.332, 0.0966, 0.6742], ["N", 0.1435, 0.1035, 0.4407], ["Mg", 0.2201, 0.7165, 0.7346], ["O", 0.4641, 0.7731, 0.838], ["N", 0.9379, 0.9642, 0.5698], ["O", 0.0269, 0.4726, 0.5831], ["O", 0.4641, 0.9956, 0.4649], ["O", 0.5476, 0.2409, 0.5191], ["Mg", 0.2162, 0.4934, 0.7989], ["O", 0.7014, 0.9743, 0.6236], ["O", 0.5611, 0.5525, 0.7923], ["Mg", 0.0594, 0.1802, 0.6937], ["O", 0.4534, 0.9655, 0.6795], ["N", 0.4721, 0.7417, 0.9457], ["N", 0.488, 0.0136, 0.8797], ["Mg", 0.3867, 0.6477, 0.4887], ["Mg", 0.6449, 0.1214, 0.4893], ["Mg", 0.979, 0.4673, 0.8334], ["O", 0.2098, 0.0361, 0.524], ["O", 0.9563, 0.97, 0.4697], ["O", 0.8234, 0.5615, 0.7323], ["O", 0.2636, 0.5722, 0.5254], ["Mg", 0.8819, 0.2128, 0.7805], ["Mg", 0.1916, 0.3392, 0.8665], ["N", 0.5297, 0.5059, 0.6785], ["O", 0.9994, 0.0603, 0.7776], ["O", 0.3129, 0.2409, 0.9004], ["Mg", 0.6736, 0.1193, 0.8574], ["Mg", 0.3932, 0.6171, 0.6598], ["O", 0.2173, 0.7831, 0.5863], ["Mg", 0.1647, 0.1585, 0.9321], ["O", 0.7469, 0.753, 0.6744], ["O", 0.9996, 0.2795, 0.8327], ["Mg", 0.1666, 0.9655, 0.7659], ["O", 0.7226, 0.7147, 0.5893], ["Mg", 0.1136, 0.6288, 0.4952], ["Mg", 0.938, 0.3178, 0.4797], ["N", 0.4133, 0.3477, 0.9818], ["N", 0.0475, 0.2421, 0.6306], ["O", 0.4964, 0.7197, 0.5335], ["O", 0.8224, 0.8335, 0.7727], ["Mg", 0.4339, 0.1046, 0.9337], ["Mg", 0.8285, 0.839, 0.6204], ["O", 0.2525, 0.7397, 0.6756], ["O", 0.8225, 0.5022, 0.6363], ["Mg", 0.9443, 0.221, 0.8895], ["Mg", 0.229, 0.2167, 0.6134], ["Mg", 0.6683, 0.9577, 0.7685], ["Mg", 0.2697, 0.7042, 0.9496], ["Mg", 0.6256, 0.6042, 0.553], ["Mg", 0.772, 0.0586, 0.5716], ["O", 0.626, 0.6231, 0.4301], ["O", 0.6889, 0.9742, 0.5225], ["Mg", 0.3495, 0.6735, 0.5717], ["O", 0.3119, 0.8466, 0.7675], ["O", 0.787, 0.9749, 0.8723], ["O", 0.0673, 0.8304, 0.7344], ["Mg", 0.1481, 0.643, 0.6356], ["Mg", 0.4458, 0.7111, 0.781], ["N", 0.8455, 0.3871, 0.9787], ["Mg", 0.7279, 0.2653, 0.9523], ["Mg", 0.5777, 0.6378, 0.8502], ["O", 0.2286, 0.1158, 0.7278], ["Mg", 0.4623, 0.4083, 0.8266], ["Mg", 0.6407, 0.906, 0.8971], ["O", 0.0967, 0.6536, 0.9652], ["O", 0.6983, 0.5921, 0.9722], ["O", 0.7743, 0.2531, 0.4667], ["Mg", 0.3981, 0.3967, 0.921], ["Mg", 0.5814, 0.8537, 0.59], ["Mg", 0.0979, 0.8762, 0.6718], ["Mg", 0.7437, 0.7618, 0.9589], ["N", 0.0484, 0.3009, 0.9384], ["O", 0.7464, 0.3314, 0.7693], ["O", 0.2914, 0.2787, 0.4651], ["Mg", 0.3469, 0.8636, 0.6431], ["O", 0.7815, 0.2481, 0.5757], ["Mg", 0.3972, 0.169, 0.8505], ["Mg", 0.8778, 0.5813, 0.5759], ["Mg", 0.5754, 0.5975, 0.9299], ["N", 0.2861, 0.3116, 0.8115], ["O", 0.7232, 0.9496, 0.9524], ["Mg", 0.4088, 0.3561, 0.502], ["Mg", 0.1306, 0.9368, 0.8679], ["O", 0.5686, 0.8118, 0.7456], ["Mg", 0.4725, 0.4875, 0.7385], ["Mg", 0.9817, 0.7374, 0.7828], ["Mg", 0.4068, 0.8352, 0.894], ["O", 0.1305, 0.6309, 0.4306], ["Mg", 0.7149, 0.3642, 0.6199], ["O", 0.0228, 0.2294, 0.5222], ["O", 0.9178, 0.8089, 0.9572], ["Mg", 0.7776, 0.0994, 0.667], ["Mg", 0.525, 0.3134, 0.6827], ["Mg", 0.1289, 0.177, 0.8053], ["N", 0.5893, 0.1505, 0.9756], ["N", 0.5266, 0.4829, 0.8837], ["O", 0.9915, 0.7539, 0.6327], ["Mg", 0.8548, 0.6012, 0.4904], ["Mg", 0.3987, 0.9403, 0.8195], ["O", 0.6266, 0.1208, 0.4287], ["Mg", 0.4349, 0.9332, 0.7363], ["Mg", 0.6818, 0.3845, 0.8668], ["Mg", 0.7241, 0.7232, 0.734], ["N", 0.9967, 0.804, 0.8432], ["Mg", 0.7843, 0.3699, 0.7114], ["O", 0.4879, 0.3046, 0.7419], ["O", 0.9592, 0.3054, 0.7247], ["O", 0.7839, 0.7537, 0.4663], ["O", 0.3444, 0.8594, 0.9973], ["N", 0.9834, 0.4885, 0.4682], ["Mg", 0.2697, 0.972, 0.4702], ["N", 0.2832, 0.7871, 0.4661], ["Mg", 0.0274, 0.0474, 0.52], ["O", 0.4799, 0.7442, 0.6254], ["Mg", 0.4175, 0.3973, 0.6076], ["O", 0.7314, 0.0053, 0.7146], ["Mg", 0.5182, 0.8934, 0.5118], ["O", 0.5633, 0.2605, 0.8357], ["O", 0.3248, 0.5839, 0.7597], ["Mg", 0.4413, 0.1543, 0.5581], ["O", 0.4514, 0.9717, 0.5645], ["Mg", 0.2011, 0.2156, 0.5137], ["Mg", 0.2674, 0.9527, 0.5724], ["N", 0.1282, 0.5104, 0.8689], ["O", 0.7648, 0.2468, 0.894], ["Mg", 0.7357, 0.5003, 0.7841], ["O", 0.8046, 0.5296, 0.8399], ["O", 0.6934, 0.7256, 0.8952], ["O", 0.4822, 0.0585, 0.7778], ["N", 0.2171, 0.0121, 0.632], ["Mg", 0.8473, 0.8699, 0.5081], ["Mg", 0.611, 0.2125, 0.7781], ["O", 0.4666, 0.4935, 0.4673], ["O", 0.7011, 0.265, 0.6702], ["Mg", 0.032, 0.057, 0.6186], ["O", 0.9637, 0.0195, 0.6764], ["Mg", 0.846, 0.7019, 0.864], ["Mg", 0.8807, 0.9566, 0.8207], ["Mg", 0.0011, 0.4183, 0.6416], ["Mg", 0.6255, 0.9009, 0.6786], ["Mg", 0.9072, 0.9537, 0.7314], ["Mg", 0.3545, 0.2055, 0.762], ["O", 0.7468, 0.0919, 0.8002], ["O", 0.053, 0.5608, 0.7824], ["O", 0.2319, 0.8051, 0.8974], ["O", 0.0536, 0.5461, 0.6798], ["Mg", 0.6784, 0.352, 0.5378], ["O", 0.3908, 0.2497, 0.6461], ["Mg", 0.8971, 0.9556, 0.9202], ["N", 0.3087, 0.2963, 0.56], ["Mg", 0.0003, 0.4815, 0.7325], ["Mg", 0.8932, 0.636, 0.6725], ["O", 0.5807, 0.4449, 0.5842]]}, "definitions": "The barrier for holes is the channel's valence edge less the insulator's, and that for electrons is the insulator's conduction edge less the channel's. By our own rule, the glass's valence edge passes over one filled level for every 20 anions, which in oxides usually puts it 0.2 to 0.7 eV under the highest, and with nitrogen can put it further. Its conduction edge passes over up to as many empty levels that are spread over fewer than ten atoms.", "run_times": ["r²SCAN and HSE06 on the channel's crystal in our DFT code (8 atoms): 26 s on 16 vCPUs (Intel Xeon).", "melt, quench and vibrations of the glass with PET-MAD, 6 runs (136 atoms): 2,658 to 3,147 s each on 4 vCPUs (AMD EPYC).", "r²SCAN relaxation of the glass in our DFT code, 6 runs (136 atoms): 67 to 724 s each on 16 vCPUs (AMD EPYC, Intel Xeon).", "levels of the glass in our DFT code, once with HSE06 and twice with dielectric-dependent PBE0, 6 runs (136 atoms): 313 to 885 s each on 16 vCPUs (AMD EPYC, Intel Xeon).", "melt and quench of the insulator on the channel with PET-MAD, 10 runs (255 atoms): 695 to 2,372 s each on 16 vCPUs (AMD EPYC, Intel Xeon).", "r²SCAN relaxation of the stack in our DFT code, 10 runs (255 atoms): 102 to 274 s each on 16 vCPUs (AMD EPYC, Intel Xeon)."]}